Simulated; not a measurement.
{"formula": "Ba2SrMoO6", "space_group": "P2_1/c", "property": "spin–orbit splittings at the band edges", "method": {"name": "r²SCAN with spin–orbit coupling", "program": "dft", "known_error": "In our tests on 11 semiconductors with no atom heavier than tellurium, r²SCAN's split-off energies were typically 5% under the measured ones (in Carrier and Wei, arXiv:cond-mat/0403409), while its gaps are usually too narrow, and its spin splittings have had only one test against measurement (Sakano et al., arXiv:1205.3005)."}, "notes": ["The bands, and so the gap, were made self-consistent with spin–orbit coupling, with no atom moved.", "The crystal has an inversion, which with time reversal keeps every level twofold, so no band's spins are split.", "Coordinates of k are in the reciprocal axes of the conventional cell.", "The remaining notes are on the crystal's structure and ground state.", "The gap in r²SCAN is typically 20 to 30% too narrow, by our tests."], "values": {"r²SCAN_gap_without_the_coupling_eV": 2.64, "r²SCAN_gap_with_the_coupling_eV": 2.64, "valence_top_at": "zone-boundary point k = (0.5, 0, 0)", "conduction_bottom_at": "Γ", "valence_spin_splitting_meV": 0, "valence_spin_splitting_coefficient_α_eV_Å": 0, "conduction_spin_splitting_meV": 0, "conduction_spin_splitting_coefficient_α_eV_Å": 0}, "structure": {"cell": {"a": 6.102, "b": 6.048, "c": 10.448, "beta": 125.04}, "sites": [["Ba", "4e", 0.2572, 0.0186, 0.7512], ["Sr", "2a", 0, 0, 0], ["Mo", "2d", 0.5, 0, 0.5], ["O", "4e", 0.2116, 0.0118, 0.2812], ["O", "4e", 0.298, 0.7023, 0.0367], ["O", "4e", 0.343, 0.2446, 0.5393]], "relaxed_in": "r²SCAN", "starting_structure": "a calculated one from the Alexandria database"}, "ground_state": {"method": "r²SCAN", "program": "dft", "energy_above_hull_meV_per_atom": 0, "magnetic_order": "none"}, "notes_on_the_results": {"notes": ["Without the coupling, neither edge is a threefold level that lies clear of the other bands, so no split-off energy is given."]}, "run_times": {"this_property": ["r²SCAN+SOC single point with band energies (20 atoms, 36 k-points, with a search for the band edges over many further k-points): 18 s on 16 vCPUs (AMD EPYC)."]}}